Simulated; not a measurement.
{"formula": "ZnCrIrO6", "space_group": "P4_2nm", "property": "phonon spectrum", "method": {"name": "harmonic phonons by finite displacements in r²SCAN", "program": "The DFT code for the forces and phonopy 4.13 for the interpolation, with our own scripts for the force constants and sums", "known_error": "In our tests on crystals that r²SCAN makes magnetic metals, the highest optical frequency at Γ, without any longitudinal shift, was typically 4% from the measured one and at worst 19% (12 crystals), but it gave a stable ferromagnet (hcp Co) a large imaginary mode in two programs."}, "notes": ["The force constants are from frozen waves at 6 distinct wavevectors, on a superlattice that is at least 9 Å across.", "The electrons are smeared by 0.15 eV, which weakens any anomaly that comes from the Fermi surface.", "On a superlattice under 10 Å across the displacements may be off by 5% or more, since it has few of the long waves on which they rest.", "The sums over the modes are given whether or not the crystal survives to each temperature, and leave out anharmonicity, thermal expansion, the electrons' part and the spins' part.", "The k-points can move a metal's low modes far: in our tests a denser mesh raised one by half in one metal, and made a large imaginary one real in another.", "An instability that the Fermi surface causes between the calculated wavevectors could be missed, as could a weak one to a uniform strain.", "The Debye temperature is that of a Debye spectrum with the same mean frequency, and can lie far from the usual one, which rests on the sound waves.", "The dispersion's lines are in the reciprocal axes of the conventional cell, and run from Γ up to the wave that doubles the primitive cell. A point with * is interpolated, which is least sure for the lowest branches, and can make a real mode imaginary. On a superlattice under 10 Å across, a low mode with * can be off by half or more, as one was in our test of HfVGe.", "The values leave out spin–orbit coupling.", "The remaining notes are on the crystal's structure and ground state.", "Without a U, r²SCAN can turn an insulating oxide or halide with moments into a metal.", "The magnetic orders were compared without spin–orbit coupling, which is strong on Ir, and can change which is lowest.", "r²SCAN can give a metal moments that are too large, or that the real one lacks, and can choose the wrong order."], "caution": "Some of these results are doubtful; see the notes after them.", "structure": {"cell": {"a": 4.518, "c": 8.999}, "sites": [["Zn", "2a", 0, 0, 0], ["Cr", "2a", 0, 0, 0.3303], ["Ir", "2a", 0, 0, 0.6675], ["O", "4c", 0.1858, 0.1858, 0.4971], ["O", "4c", 0.2072, 0.2072, 0.822], ["O", "4c", 0.2025, 0.2025, 0.1739]], "relaxed_in": "r²SCAN", "starting_structure": "a calculated one from the Alexandria database"}, "values": {"has_imaginary_modes": false, "highest_frequency_cm-1": 715, "optical_frequencies_at_gamma_cm-1": [102, 102, 118, 129, 129, 159, 184, 184, 204, 217, 241, 274, 274, 288, 288, 296, 304, 304, 311, 321, 329, 329, 346, 346, 352, 397, 408, 408, 410, 425, 437, 442, 442, 452, 481, 481, 487, 537, 541, 581, 581, 599, 599, 611, 613, 615, 615, 648, 655, 705, 714], "frequencies_at_zone_boundary_cm-1": {"Z": [61, 61, 66, 66, 130, 130, 142, 142, 156, 156, 180, 180, 208, 208, 272, 272, 285, 285, 307, 307, 328, 328, 329, 329, 330, 330, 346, 346, 400, 400, 425, 425, 432, 432, 447, 447, 460, 460, 483, 483, 544, 544, 582, 582, 606, 606, 610, 610, 614, 614, 649, 649, 711, 711], "M": [83, 83, 105, 105, 124, 124, 134, 134, 190, 190, 214, 214, 231, 231, 240, 240, 282, 282, 284, 284, 315, 315, 334, 334, 338, 338, 347, 347, 372, 372, 396, 396, 404, 404, 454, 454, 478, 478, 507, 507, 519, 519, 593, 593, 607, 607, 613, 613, 626, 626, 660, 660, 693, 693], "A": [87, 87, 99, 99, 147, 147, 155, 158, 180, 180, 198, 204, 223, 223, 234, 234, 269, 269, 280, 285, 318, 330, 332, 338, 342, 342, 342, 349, 373, 383, 386, 386, 425, 425, 430, 464, 464, 478, 513, 513, 519, 527, 593, 593, 609, 609, 612, 612, 619, 632, 657, 665, 682, 703], "X": [109, 109, 132, 132, 134, 134, 154, 154, 168, 168, 185, 185, 219, 219, 258, 258, 269, 269, 279, 279, 303, 303, 317, 317, 330, 330, 349, 349, 364, 364, 407, 407, 439, 439, 454, 454, 481, 481, 489, 489, 512, 512, 573, 573, 605, 605, 628, 628, 637, 637, 675, 675, 708, 708], "R": [112, 112, 134, 134, 136, 136, 156, 156, 165, 165, 196, 196, 210, 210, 253, 253, 264, 264, 271, 271, 306, 306, 316, 316, 337, 337, 344, 344, 379, 379, 401, 401, 439, 439, 452, 452, 478, 478, 496, 496, 510, 510, 573, 573, 606, 606, 625, 625, 639, 639, 676, 676, 707, 707]}, "dispersion_cm-1": {"(ζ, 0, 0)": {"ζ = 0": [0, 0, 0, 102, 102, 118, 129, 129, 159, 184, 184, 204, 217, 241, 274, 274, 288, 288, 296, 304, 304, 311, 321, 329, 329, 346, 346, 352, 397, 408, 408, 410, 425, 437, 442, 442, 452, 481, 481, 487, 537, 541, 581, 581, 599, 599, 611, 613, 615, 615, 648, 655, 705, 714], "ζ = 1/4*": [59, 84, 101, 112, 116, 129, 140, 149, 157, 178, 178, 205, 220, 224, 267, 271, 278, 279, 281, 299, 303, 308, 317, 324, 333, 337, 348, 359, 364, 372, 398, 427, 432, 437, 451, 459, 461, 472, 482, 493, 527, 527, 578, 584, 593, 596, 615, 615, 644, 645, 653, 654, 705, 715], "ζ = 1/2": [109, 109, 132, 132, 134, 134, 154, 154, 168, 168, 185, 185, 219, 219, 258, 258, 269, 269, 279, 279, 303, 303, 317, 317, 330, 330, 349, 349, 364, 364, 407, 407, 439, 439, 454, 454, 481, 481, 489, 489, 512, 512, 573, 573, 605, 605, 628, 628, 637, 637, 675, 675, 708, 708]}, "(ζ, ζ, 0)": {"ζ = 0": [0, 0, 0, 102, 102, 118, 129, 129, 159, 184, 184, 204, 217, 241, 274, 274, 288, 288, 296, 304, 304, 311, 321, 329, 329, 346, 346, 352, 397, 408, 408, 410, 425, 437, 442, 442, 452, 481, 481, 487, 537, 541, 581, 581, 599, 599, 611, 613, 615, 615, 648, 655, 705, 714], "ζ = 1/4*": [57, 82, 107, 129, 132, 132, 140, 159, 170, 178, 194, 199, 212, 218, 252, 263, 269, 283, 284, 296, 312, 317, 319, 322, 331, 338, 340, 348, 369, 383, 389, 409, 423, 434, 448, 465, 469, 483, 494, 495, 516, 522, 566, 593, 598, 604, 617, 622, 625, 647, 657, 663, 700, 713], "ζ = 1/2": [83, 83, 105, 105, 124, 124, 134, 134, 190, 190, 214, 214, 231, 231, 240, 240, 282, 282, 284, 284, 315, 315, 334, 334, 338, 338, 347, 347, 372, 372, 396, 396, 404, 404, 454, 454, 478, 478, 507, 507, 519, 519, 593, 593, 607, 607, 613, 613, 626, 626, 660, 660, 693, 693]}, "(0, 0, ζ)": {"ζ = 0": [0, 0, 0, 102, 102, 118, 129, 129, 159, 184, 184, 204, 217, 241, 274, 274, 288, 288, 296, 304, 304, 311, 321, 329, 329, 346, 346, 352, 397, 408, 408, 410, 425, 437, 442, 442, 452, 481, 481, 487, 537, 541, 581, 581, 599, 599, 611, 613, 615, 615, 648, 655, 705, 714], "ζ = 1/4*": [33, 33, 68, 88, 88, 129, 136, 136, 163, 182, 182, 188, 200, 230, 273, 273, 286, 286, 306, 306, 308, 321, 326, 329, 329, 345, 346, 346, 404, 404, 410, 417, 427, 435, 445, 445, 454, 476, 482, 482, 541, 543, 582, 582, 602, 602, 613, 613, 614, 614, 648, 653, 707, 714], "ζ = 1/2": [61, 61, 66, 66, 130, 130, 142, 142, 156, 156, 180, 180, 208, 208, 272, 272, 285, 285, 307, 307, 328, 328, 329, 329, 330, 330, 346, 346, 400, 400, 425, 425, 432, 432, 447, 447, 460, 460, 483, 483, 544, 544, 582, 582, 606, 606, 610, 610, 614, 614, 649, 649, 711, 711]}}, "density_of_states": {"bin_width_cm-1": 40, "percent_of_modes": [0, 1, 5, 8, 7, 5, 7, 8, 11, 5, 6, 7, 7, 2, 5, 8, 5, 4]}, "mean_frequency_cm-1": 376, "mean_frequency_by_element_cm-1": {"Zn": 184, "Cr": 282, "Ir": 205, "O": 452}, "debye_temperature_of_the_mean_frequency_K": 721, "widest_gap_cm-1": 22, "branch_groups": [{"branches": 42, "range_cm-1": [0, 544], "kinetic_energy_percent": {"O": 58, "Zn": 14, "Cr": 14, "Ir": 14}}, {"branches": 10, "range_cm-1": [566, 676], "kinetic_energy_percent": {"O": 96}}, {"branches": 2, "range_cm-1": [682, 715], "kinetic_energy_percent": {"O": 97}}], "zero_point_energy_meV_per_atom": 69.9, "vibrational_free_energy_meV_per_atom": {"50 K": 70, "100 K": 69, "200 K": 61, "298 K": 47, "600 K": -32, "1000 K": -192}, "vibrational_entropy_J_per_K_mol_atoms": {"50 K": 0.8, "100 K": 3.5, "200 K": 10.7, "298 K": 17.3, "600 K": 32.1, "1000 K": 44.2}, "isochoric_heat_capacity_J_per_K_mol_atoms": {"50 K": 2.0, "100 K": 6.5, "200 K": 14.4, "298 K": 18.7, "600 K": 23.0, "1000 K": 24.2}, "isochoric_specific_heat_at_298_K_J_per_g_K": 0.415, "mean_on_site_force_constant_N_per_m": {"Zn": 150, "Cr": 274, "Ir": 706, "O": 216}, "rms_displacement_along_one_axis_at_298_K_Å": {"Zn": 0.074, "Cr": 0.062, "Ir": 0.051, "O": 0.074}, "rms_displacement_along_one_axis_at_0_K_Å": {"Zn": 0.04, "Cr": 0.037, "Ir": 0.025, "O": 0.053}, "rms_displacement_by_axis_at_298_K_Å": {"Zn": {"c": 0.063, "perpendicular to c": 0.079}, "Cr": {"c": 0.058, "perpendicular to c": 0.063}, "Ir": {"c": 0.049, "perpendicular to c": 0.052}, "O": {"c": 0.068, "perpendicular to c": 0.076}}}, "ground_state": {"method": "r²SCAN", "program": "dft", "energy_above_hull_meV_per_atom": 135, "magnetic_order": "antiferromagnetic"}, "notes_on_the_results": {"notes": ["The zone's boundary is listed only where a wave doubles the cell. The softest mode there has 46% of its kinetic energy on Ir, 24% on Zn, 19% on O and 11% on Cr, and moves the atoms mostly perpendicular to c. Zn moves furthest.", "It's calculated as a metal, without LO–TO splitting, so if the real crystal has a gap, the top of each band of modes may be too low.", "The forces are those of its calculated antiferromagnetic order at 0 K.", "The remaining notes are on the crystal's structure and ground state.", "Spin–orbit coupling takes the ground state's density of states at the Fermi level from 0.12 to 0.20 per eV per atom."]}, "run_times": {"this_property": ["r²SCAN single point, 74 runs (spin-polarised): from 29 s (36 atoms, 128 k-points) to 2.7 min (72 atoms, 64 k-points) on 16 vCPUs (AMD EPYC), summing to 2.1 h.", "phonopy, phonon spectrum and thermal properties from given force constants (18 atoms): 2 s on 4 vCPUs (AMD EPYC).", "phonopy, phonon density of states from given force constants (18 atoms): 2 s on 4 vCPUs (AMD EPYC).", "phonopy, phonon dispersion from given force constants (18 atoms): 2 s on 4 vCPUs (AMD EPYC).", "Together these used 34 vCPU-hours."]}}